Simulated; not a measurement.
{"formula": "La(CN2)F", "space_group": "Cmcm", "property": "Seebeck coefficient against doping and temperature", "of": {"carriers": "holes"}, "method": {"name": "Boltzmann equation at a constant relaxation time, on HSE06's bands with spin–orbit coupling, as our own script fitted them to its levels and r²SCAN's", "program": "The DFT code and BoltzTraP2 26.3.1"}, "notes": ["BoltzTraP2 interpolated the bands from 129 k-points that symmetry leaves distinct, and misses further points near the edges by about 2 meV.", "Each mass is that of one parabolic band with as many holes and the same conductivity or Seebeck coefficient.", "The values without an axis are for grains of all orientations side by side.", "While one sign of carrier conducts, the coefficient depends on how the relaxation time changes with energy, and not on its length. The second set of values has scattering in proportion to the density of states, which in doped crystals missed measurements by more, nearly always falling short, and sometimes had the wrong sign.", "The highest power factor is sought among the dopings of 10¹⁷ to 10²¹ per cm³ that give the coefficient the carriers' own sign, and leave the Fermi level within 0.5 eV of the gap.", "Doping only moves the Fermi level in the static crystal's bands, which is crude at 10²¹ per cm³. Phonon drag and polarons are left out, and whether the crystal can be so doped or so heated isn't calculated.", "The remaining notes are on the crystal's structure and ground state.", "The gap in r²SCAN is typically 20 to 30% too narrow, by our tests."], "caution": "Some of these results are doubtful; see the notes after them.", "values": {"net_doping_per_cm3": [1e+18, 1e+19, 1e+20, 1e+21], "seebeck_coefficient_microvolt_per_K": {"300 K": [490, 294, 122, 33], "600 K": [582, 385, 197, 64], "900 K": [639, 441, 249, 96]}, "seebeck_coefficient_with_scattering_by_density_of_states_microvolt_per_K": {"300 K": [437, 245, 85, 11], "600 K": [528, 332, 148, 22], "900 K": [579, 382, 191, 36]}, "seebeck_coefficient_by_axis_microvolt_per_K": {"a": {"300 K": [488, 292, 119, 28], "600 K": [578, 380, 192, 59], "900 K": [633, 435, 243, 94]}, "b": {"300 K": [490, 294, 122, 33], "600 K": [583, 386, 198, 66], "900 K": [640, 443, 251, 99]}, "c": {"300 K": [490, 295, 122, 33], "600 K": [582, 385, 197, 63], "900 K": [638, 440, 248, 92]}}, "conductivity_over_relaxation_time_1e18_per_ohm_m_s": {"300 K": [0.033, 0.33, 3.2, 26], "600 K": [0.031, 0.31, 3.1, 25], "900 K": [0.029, 0.29, 2.9, 24]}, "conductivity_over_relaxation_time_by_axis_1e18_per_ohm_m_s": {"a": {"300 K": [0.012, 0.12, 1.2, 8.7], "600 K": [0.011, 0.11, 1.1, 8.4], "900 K": [0.01, 0.1, 1.0, 7.9]}, "b": {"300 K": [0.052, 0.52, 5.1, 43], "600 K": [0.05, 0.5, 4.9, 41], "900 K": [0.047, 0.47, 4.6, 39]}, "c": {"300 K": [0.034, 0.34, 3.3, 27], "600 K": [0.033, 0.33, 3.2, 27], "900 K": [0.031, 0.31, 3.0, 25]}}, "fermi_level_below_the_valence_band_top_eV": {"300 K": [-0.08, -0.02, 0.07, 0.33], "600 K": [-0.22, -0.1, 0.04, 0.31], "900 K": [-0.38, -0.2, -0.01, 0.29]}, "conductivity_mass_in_electron_masses": {"300 K": [0.85, 0.86, 0.88, 1.1], "600 K": [0.9, 0.9, 0.92, 1.1], "900 K": [0.96, 0.96, 0.98, 1.2]}, "seebeck_mass_in_electron_masses": {"300 K": [0.97, 0.97, 0.99, 1.1], "600 K": [1.0, 1.0, 1.0, 1.1], "900 K": [1.0, 1.0, 1.0, 1.1]}, "highest_power_factor_over_relaxation_time_1e10_W_per_m_K2_s": {"300 K": 4.7, "600 K": 13, "900 K": 23}, "doping_at_that_power_factor_per_cm3": {"300 K": 9e+19, "600 K": 2e+20, "900 K": 5e+20}, "seebeck_coefficient_at_that_power_factor_microvolt_per_K": {"300 K": 129, "600 K": 135, "900 K": 138}, "gap_of_these_bands_eV": 3.96}, "structure": {"cell": {"a": 3.877, "b": 8.736, "c": 7.84}, "sites": [["La", "4c", 0, 0.2774, 0.25], ["C", "4a", 0, 0, 0], ["N", "8f", 0, 0.1316, 0.5525], ["F", "4c", 0, 0.5822, 0.25]], "relaxed_in": "r²SCAN", "starting_structure": "a calculated one from the Materials Project"}, "ground_state": {"method": "r²SCAN", "program": "dft", "energy_above_hull_meV_per_atom": 0, "magnetic_order": "none"}, "notes_on_the_results": {"notes": ["The bands are r²SCAN's, corrected by a fit to HSE06's own levels at 48 k-points. Near the edges the fit misses a point that is left out of it by about 4 meV, on average.", "The bands have a gap of 3.96 eV, against a gap of 3.13 eV in r²SCAN with spin–orbit coupling. HSE06 places f bands only roughly, so these results would be unreliable if the narrow f bands of La lay near a band edge, which this calculation doesn't tell.", "Within 0.3 eV of their top, the valence bands have maxima at the zone-boundary point k = (0, 1, 0) (one valley). Here k is in the reciprocal axes of the conventional cell. Valleys with a barrier of under 15 meV between them count as one."], "on_the_method": {"known_error": "In our only tests with gaps over 1 eV in r²SCAN, on three oxides and TiCoSb, whose gaps reach 2.2 eV, it fell short of all 14 measured coefficients, typically by a third."}}, "run_times": {"this_property": ["r²SCAN+SOC single point with band energies, 4 runs (10 atoms, 80 k-points): from 8 s (bands at 23 k-points) to 14 s (bands at 61 k-points) on 16 vCPUs (AMD EPYC), summing to 44 s.", "r²SCAN+SOC single point with band energies (10 atoms, 80 k-points, bands at 4 k-points): 14 s on 4 vCPUs (AMD EPYC).", "Gaussian-process model of a hybrid's correction to the bands, 3 runs: 1 to 2 s each on 4 vCPUs (Intel Xeon), summing to 5 s.", "HSE06+SOC single point with band energies, 2 runs (10 atoms, 75 k-points, light settings): 70 s (bands at 12 k-points) and 97 s (bands at 18 k-points) on 16 vCPUs (AMD EPYC).", "BoltzTraP2, band interpolation and Boltzmann transport (10 atoms, 6 bands, 129 irreducible k-points): 6 s on 4 vCPUs (Intel Xeon).", "BoltzTraP2, band interpolation and search for valleys (10 atoms, 6 bands, 129 irreducible k-points): 4 s on 4 vCPUs (Intel Xeon).", "Together these used 58 vCPU-minutes."]}}